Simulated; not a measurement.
{"fragment": "cyclo[CH2CH2CHCHCH]", "formula": "C5H7", "face": "TaSi₂(10-12)", "about": "Part of a network of reactions for the thermal atomic layer deposition of TaSi2 on itself. The slab was cut from the crystal at rev-vdW-DF2's lattice (a = 4.800, c = 6.586 Å), and is 7.6 Å thick, with its lowest 52% of atoms held and Si outermost. In rev-vdW-DF2 it had the lowest surface energy of 24 endings of 6 low-index faces that aren't polar, each in its smallest cell, at chemical potentials midway between those of the film's equilibria with its two neighbouring solids. In rev-vdW-DF2's tests of this slab with Cl, CO and an adatom, a finer k-mesh than the energies' moved an energy of adsorption by up to 0.009 eV (0.6%), a wider cell (where the site was the same) by 0.01 eV (0.7%), and more held layers by 0.06 eV (3.8%), where the percentages are of those energies' mean size.", "method": "Plane-wave PAW DFT. rev-vdW-DF2 made the structures and vibrations, from starts that learned potentials proposed, and r²SCAN+rVV10, optB88-vdW and RPBE are single points on those structures. optB88-vdW is close kin to rev-vdW-DF2, so their agreement shows little, and RPBE has no dispersion, so it binds large fragments too weakly. A star marks what is adsorbed. Each fragment is alone in its cell on a clean face, where a film that grows is crowded and rough. Energies are electronic, with no zero-point energy unless they say so. The slab is Ta27Si60, with its lowest 45 atoms held, in a cell of 1.53 nm² by 25 Å, with a dipole correction. Its k-mesh is 2×2 shifted for structures and 3×3 shifted for energies, which are extrapolated from a Gaussian smearing of 0.2 eV. Each energy had a search for lower electronic states. rev-vdW-DF2's also tested for a magnet, and the other methods have spin only where it found one. Free molecules and solids were relaxed in rev-vdW-DF2 too, in cells and meshes of their own, and each method has one cutoff for them and the slab. Atoms count as bonded within 1.22 times the sum of their covalent radii plus 0.1 Å, and hollows of different stacking aren't told apart. Wavenumbers are with the slab held still, so by the reduced mass the stretch of a bond to one of its atoms is too low, by up to about half where that atom is much the lighter.", "search": "The learned potential PET-MAD relaxed 112 starts, which were made by docking it at random sites. It then tried 96 changes to the lowest. Another learned potential relaxed 144 more starts. DFT relaxed 5 of the proposed structures.", "known_errors": ["Against 9 binding energies of H, O and small molecules on Ru, Rh and Ir, derived from measurements, the mean absolute error was 0.33 eV (29% of the mean size) in rev-vdW-DF2, 0.49 (43%) in r²SCAN+rVV10, 0.33 (29%) in optB88-vdW and 0.29 (25%) in RPBE. In rev-vdW-DF2, all of them were too strong. RPBE's error is mostly that of NH₃ and two alkanes, which it binds too weakly or not at all. In rev-vdW-DF2, 7 differences between them of over 0.2 eV (0.61 on average) were 25% off, and 100% had the right sign. So rev-vdW-DF2 missed our pass mark (0.2 eV and 25%, with differences under 50% off and 85% right in sign). Trends between faces are barely tested. No measured case had a halogen, a precursor or a large ligand, or was on Mo or a compound.", "A random 75 early fragments were searched again, about three times as hard and from another seed. In rev-vdW-DF2 that found a state over 0.1 eV lower (3% of a mean formation energy) in 6 of them, by at most 0.8 eV. The larger ones among them had had about 50 to 65 starts on PET-MAD, where later ones have 112."], "formation_energy_eV": {"reaction": "5 CH4(g) → cyclo[CH2CH2CHCHCH]* + 6.5 H2(g)", "rev-vdW-DF2": 4.1, "r²SCAN+rVV10": 4.56, "optB88-vdW": 4.17, "RPBE": 5.74, "range": "1.64 eV, 35% of their mean size (0.46 eV without RPBE)", "signs": "agree"}, "in_rev-vdW-DF2": {"bonded": "C to 1 Ta; C to 1 Si and 1 Ta; C to 1 Si", "bonds_to_the_slab_Å": {"C1–Ta(s)": [2.24], "C3–Si(s)": [2.11], "C3–Ta(s)": [2.56], "C11–Si(s)": [1.91]}, "own_bonds_Å": {"C1–C3": 1.53, "C3–C5": 1.57, "C5–C8": 1.54, "C1–C11": 1.54, "C8–C11": 1.53}, "bader_charge_e": -1.31, "bader_charges_e": {"C1": -0.31, "C3": -0.54, "C5": 0.02, "C8": 0.05, "C11": -0.62}, "work_function_eV": {"clean": 4.94, "with_it": 4.4}, "d_band_centre_of_the_bonded_atoms_when_clean_eV": 0.62, "largest_move_of_a_slab_atom_Å": 0.3, "poses_and_their_eV_above_it_on_the_structures_mesh": [["C to 1 Ta; C to 1 Si and 1 Ta; C to 1 Si", 0.0], ["C to 1 Ta; C to 1 Si; C to 1 Si and 1 Ta", 0.0], ["C to 1 Ta; C to 1 Si; C to 1 Si and 1 Ta", 0.04], ["C to 1 Si and 1 Ta; C to 1 Si (×2)", 0.48]], "structure_Å": "C1 0.00 0.00 1.43; H2 0.21 0.90 2.02; C3 -1.46 -0.44 1.51; H4 -2.07 0.32 2.02; C5 -1.44 -1.84 2.23; H6 -2.20 -1.85 3.03; H7 -1.70 -2.66 1.54; C8 0.00 -2.04 2.75; H9 0.27 -3.10 2.80; H10 0.10 -1.61 3.76; C11 0.86 -1.22 1.79; H12 1.84 -0.94 2.20; Ta(s) -0.47 0.29 -0.74; Si(s) -2.77 -0.95 -0.07; Si(s) 1.07 -1.84 -0.01"}, "run_times": ["a search for a fragment's poses with the learned potential PET-MAD (99 atoms): 606 s on 16 vCPUs (AMD EPYC).", "relaxations with a learned potential, and not DFT (99 atoms): 8 s on one shared H100.", "rev-vdW-DF2 relaxation of a slab, 6 runs (87 to 99 atoms): 36 to 631 s each on 16 vCPUs (AMD EPYC, Intel Xeon).", "rev-vdW-DF2 single point on a slab, with a search for lower electronic states, 3 runs (87 to 99 atoms): 24 to 1,236 s each on 16 vCPUs (AMD EPYC, Intel Xeon).", "r²SCAN+rVV10 single point on a slab, with a search for lower electronic states, 2 runs (87 to 99 atoms): 135 to 206 s each on 16 vCPUs (AMD EPYC).", "optB88-vdW single point on a slab, with a search for lower electronic states, 2 runs (87 to 99 atoms): 43 to 472 s each on 16 vCPUs (AMD EPYC, Intel Xeon).", "RPBE single point on a slab, with a search for lower electronic states, 2 runs (87 to 99 atoms): 48 to 71 s each on 16 vCPUs (AMD EPYC).", "rev-vdW-DF2 force constants of an adsorbate by finite differences in the DFT code, 2 runs (99 atoms): 931 to 1,183 s each on 16 vCPUs (AMD EPYC, Intel Xeon)."]}